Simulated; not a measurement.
{"formula": "NiRuPt14", "space_group": "Amm2", "property": "Mössbauer parameters", "of": {"nucleus": "99Ru"}, "method": {"name": "r²SCAN", "program": "dft", "known_error": "In our tests its isomer shifts missed 11 measured ones by 0.06 mm/s on average, of a range of 1.9."}, "notes": ["The parameters are for atoms at rest. Velocities are for the γ ray of 89.4 keV. The coupling is eQVzz, for the excited level's tabulated quadrupole moment Q of +231 mb (Stone, IAEA, INDC(NDS)-0833, 2021).", "The hyperfine field rests on the calculated magnetic order, leaves out its orbital and dipolar parts, which can be as large, and isn't given as a value. In our tests on two oxides, with parallel spins, it was 0.9 and 2.9 times the measured one.", "The isomer shift is against Ru metal, from the density at the nucleus by a straight line that is fitted to the measured shifts of 11 sites. Four of those are complex ions, which we calculated in salts of our own choice. We haven't compared this nucleus's calculated couplings with measured ones.", "Spin–orbit coupling is left out, which can move the gradients at and beside Pt. In our tests it moved some heavy elements' by next to nothing, and Bi's in Bi₂Se₃ by over half.", "The gradients are those of the magnetic state, whose order, uneven filling of the orbitals or slight distortion can give a site a gradient or an asymmetry that the structure's symmetry forbids.", "The remaining notes are on the crystal's structure and ground state.", "The magnetic orders were compared without spin–orbit coupling, which is strong on Ru, and can change which is lowest.", "r²SCAN can give a metal moments that are too large, or that the real one lacks, and can choose the wrong order."], "values": {"sites": {"Ru": {"isomer_shift_mm_per_s": -0.36, "quadrupole_coupling_mm_per_s": -0.04, "Vzz_1e21_V_per_m2": -0.52, "asymmetry": 0.24, "Vzz_axis": "along c", "contact_hyperfine_field_T": null}}}, "structure": {"cell": {"a": 9.172, "b": 5.507, "c": 9.546}, "sites": [["Ni", "2a", 0, 0, 0], ["Ru", "2a", 0, 0, 0.4873], ["Pt", "2b", 0.5, 0, 0.1437], ["Pt", "2b", 0.5, 0, 0.6431], ["Pt", "4c", 0.2465, 0, 0.3185], ["Pt", "4c", 0.2467, 0, 0.8182], ["Pt", "4d", 0, 0.2516, 0.2427], ["Pt", "4e", 0.5, 0.2496, 0.8938], ["Pt", "8f", 0.2398, 0.249, 0.0659]], "relaxed_in": "r²SCAN", "starting_structure": "a calculated one from the Alexandria database"}, "ground_state": {"method": "r²SCAN", "program": "dft", "energy_above_hull_meV_per_atom": 48, "magnetic_order": "antiferromagnetic"}, "notes_on_the_results": {"notes": ["At Ru the calculation gives a contact hyperfine field of size 36.1 T.", "By Löwdin's projections, Ru's d orbitals hold 7.11 electrons, and dxy + dx²−y² − (dxz + dyz)/2 − dz² is −0.01, with z along the axis of Vzz. These counts move charge from anions to cations, so they compare only between sites with like neighbours, and to about 0.03 electron. A positive imbalance makes Vzz more positive, but uneven p orbitals, which aren't counted, often outweigh it."]}, "run_times": {"this_property": ["r²SCAN single point with electric field gradients, 2 runs (32 atoms, spin-polarised): 12 min (135 k-points) and 18 min (240 k-points) on 16 vCPUs (Intel Xeon).", "r²SCAN single point (32 atoms, 480 k-points, spin-polarised): 17 min on 16 vCPUs (AMD EPYC).", "Together these used 12 vCPU-hours."]}}